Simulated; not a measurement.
{"formula": "AgRhF6", "space_group": "P-1", "property": "a calculation that gave no result", "of": {"calculation": "a fit to the energies of spin orders", "settings": {"transition": "Curie"}}, "method": {"name": "a fit to the energies of spin orders, for the crystal as relaxed in r²SCAN", "program": "The DFT code for the ground state"}, "notes": ["The remaining notes are on the crystal's structure and ground state.", "r²SCAN can choose the wrong magnetic order, or give one to a crystal that really has none."], "caution": "The crystal's structure or ground state is in some doubt; see the notes after the results.", "structure": {"cell": {"a": 4.986, "b": 5.034, "c": 5.551, "alpha": 113.66, "beta": 91.44, "gamma": 118.79}, "sites": [["Ag", "1a", 0, 0, 0], ["Rh", "1f", 0.5, 0, 0.5], ["F", "2i", 0.1222, 0.5741, 0.2775], ["F", "2i", 0.2677, 0.1524, 0.7212], ["F", "2i", 0.4355, 0.1728, 0.2641]], "relaxed_in": "r²SCAN", "starting_structure": "a calculated one from the Alexandria database"}, "ground_state": {"method": "r²SCAN", "program": "dft", "energy_above_hull_meV_per_atom": 0, "magnetic_order": "ferromagnetic"}, "notes_on_the_results": {"notes": ["The calculation in r²SCAN gave no ordering temperature. The couplings were to be fitted to the energies of collinear orders. 12 runs were made, in cells of up to 64 atoms, of which 3 are left out, for moments that changed their sizes or directions. The k-meshes have 24 to 50 points. That leaves too few to fix the couplings, so there are no values. Spins that turn over or change size with their order don't follow a Heisenberg model.", "The remaining notes are on the crystal's structure and ground state.", "The crystal's relaxation began in space group C2/m with 8 atoms in the primitive cell, and didn't keep that symmetry.", "Without a U, the gap in r²SCAN of a compound with moments on an open d shell can be several times too narrow.", "The ground state leaves out spin–orbit coupling, which is strong on Rh, and can change or remove the moments, and with them the order and any gap."]}, "run_times": {"this_calculation": ["r²SCAN single point, 16 runs (spin-polarised): from 15 s (32 atoms, 50 k-points) to 44 s (64 atoms, 24 k-points) on 16 vCPUs (AMD EPYC), summing to 6.9 min."]}}